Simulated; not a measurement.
{"formula": "CrNiB3", "space_group": "Cmcm", "property": "electric field gradients and quadrupole couplings", "method": {"name": "r²SCAN", "program": "our DFT code", "known_error": "In our tests on 74 crystals, none a known magnet or with a U, 83 quadrupole couplings lay typically 10% from the measured ones, but small ones can be far off, and in four salts with nearly degenerate d orbitals Fe's Mössbauer splittings were mostly 1.6 to 3 times too large."}, "notes": ["The gradients are for atoms at rest. Vzz is the tensor's principal value of largest size. A coupling is the size of eQVzz/h, for the isotope's tabulated quadrupole moment Q (Stone, IAEA, INDC(NDS)-0833, 2021). A site's number counts its element's sites in the structure's order.", "The gradient at Ni is less sure than the known error says. In our repeats of gradients over 0.3 × 10²¹ V/m² that passed our other checks, our DFT code's and VASP's sizes differed by over a quarter at 17 of 48 sites of Ni and 12 of 44 of Ir, against 4% of all others.", "The gradients are those of the magnetic state, whose order, uneven filling of the orbitals or slight distortion can give a site a gradient or an asymmetry that the structure's symmetry forbids. Where it makes a site's atoms differ, the largest is given. An NQR line leaves out the hyperfine field of that order, which would split it.", "The remaining notes are on the crystal's structure and ground state.", "r²SCAN puts the magnetic metals Cr, Fe and Co too low in energy beside many of their compounds, so one that has been made can seem unstable, most of all where that element is among its competing phases.", "r²SCAN can give a metal moments that are too large, or that the real one lacks, and can choose the wrong order."], "caution": "Some of these results are doubtful; see the notes after them.", "values": {"sites": {"Cr": {"Vzz_1e21_V_per_m2": 1.68, "asymmetry": 0.77, "isotope": "53Cr", "quadrupole_coupling_size_MHz": 6.08, "highest_NQR_line_MHz": 3.33}, "Ni": {"Vzz_1e21_V_per_m2": 3.48, "asymmetry": 0.51, "isotope": "61Ni", "quadrupole_coupling_size_MHz": 13.6, "highest_NQR_line_MHz": 7.11}, "B1": {"Vzz_1e21_V_per_m2": 0.44, "asymmetry": 0.22, "Vzz_axis": "along a", "isotope": "11B", "quadrupole_coupling_size_MHz": 0.429, "highest_NQR_line_MHz": 0.216}, "B2": {"Vzz_1e21_V_per_m2": 0.37, "asymmetry": 0.43, "Vzz_axis": "along a", "isotope": "11B", "quadrupole_coupling_size_MHz": 0.362, "highest_NQR_line_MHz": 0.187}, "B3": {"Vzz_1e21_V_per_m2": 0.57, "asymmetry": 0.54, "Vzz_axis": "along a", "isotope": "11B", "quadrupole_coupling_size_MHz": 0.564, "highest_NQR_line_MHz": 0.296}}}, "structure": {"cell": {"a": 3.032, "b": 17.439, "c": 2.959}, "sites": [["Cr", "4c", 0, 0.0719, 0.25], ["Ni", "4c", 0, 0.7932, 0.25], ["B", "4c", 0, 0.3778, 0.25], ["B", "4c", 0, 0.4751, 0.25], ["B", "4c", 0, 0.6744, 0.25]], "relaxed_in": "r²SCAN", "starting_structure": "a calculated one, made by putting other elements into a structure from the Materials Project or the Crystallography Open Database and relaxing it with the learned potential PET-OMat"}, "ground_state": {"method": "r²SCAN", "program": "our DFT code", "energy_above_hull_meV_per_atom": 6, "magnetic_order": "antiferromagnetic"}, "notes_on_the_results": {"notes": ["By Löwdin's projections, B1's p orbital along the axis of Vzz holds 0.93 electrons, and the two across it 0.90 each on average; B2's p orbital along the axis of Vzz holds 0.90 electrons, and the two across it 0.87 each on average; B3's p orbital along the axis of Vzz holds 0.89 electrons, and the two across it 0.92 each on average. These counts move charge from anions to cations, so they compare only between sites with like neighbours, and to about 0.03 electron. In our tests an imbalance of under 0.2 electron followed the gradient poorly.", "At Cr and Ni, a coarser mesh of k-points may change the gradient by up to a quarter, or by 0.04 × 10²¹ V/m² where it is small."]}, "run_times": {"this_property": ["Our DFT code, r²SCAN single point with electric field gradients, 2 runs (20 atoms, spin-polarised): 24 s (1,188 k-points) and 31 s (528 k-points) on 16 vCPUs.", "Our DFT code, r²SCAN single point (20 atoms, 576 k-points, spin-polarised): 30 s on 16 vCPUs (AMD EPYC).", "Together these used 23 vCPU-minutes."]}}